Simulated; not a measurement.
{"formula": "Bi6CoO8(SO4)2", "space_group": "C2", "property": "orbital make-up of the electronic states", "method": {"name": "r²SCAN+U (U = 2.3 eV on Co), with Löwdin's projections of the states", "program": "our DFT code", "known_error": "In our tests on eleven compounds of Cr to Ni, VASP's U, which acts on other orbitals than our DFT code's, gave the d states 1 to 9 points more of the valence edge, in one made the lowest empty state another band's, and moved the d states' centre up by up to 0.4 eV and the anion's p down by up to 0.6 in the five where those were compared, while another choice of orbitals often changes a share by 10 to 60% of itself."}, "notes": ["Our DFT code projects the states on free atoms' orbitals, made orthogonal by Löwdin's method, and our own script averages over energy, so counts and shares are approximate.", "A shell's centre is the mean energy of the middle 80% of its filled states, over all its element's atoms, and its marks are the means around their 10% and 90% points. Its count includes its share of the bonds, so a formally empty shell has one too.", "What a shell has below the lowest energy that is counted, as in the 2s bands of N, O and F, is left out, so its count can be short.", "Energies are from the valence-band top, and states are counted down to −12 eV, or −17 for Bi 6s. A shell may have gaps between its marks, so its centre is a mean and needn't be a level. Weight in a distant band can pull a mark far out, and the centre too.", "The U lowers the filled states of the shell that it acts on and raises the empty ones, so these figures depend on its size.", "The shares of the highest filled and the lowest empty state are means over any states that are degenerate with them. Those within 0.3 eV can differ, since a flatter band nearby can outweigh that state.", "The rest of the states lies in shells that aren't named, such as most elements' outer s, or in no orbital, as between the atoms. Most metals' empty p shells aren't projected on, so their neighbours' counts and shares take in part of that weight.", "These states are calculated without spin–orbit coupling, which would split Bi 6p.", "The remaining notes are on the crystal's structure and ground state.", "In our tests on oxides, the gap in r²SCAN with a U missed measured ones by 0.5 eV on average, and was about as often too wide as too narrow.", "With spin–orbit coupling a gap in r²SCAN+U is usually too narrow, so it needn't be nearer the real one than the gap without.", "r²SCAN+U can choose the wrong magnetic order, or give one to a crystal that really has none."], "caution": "The crystal's structure or ground state is in some doubt; see the notes after the results.", "values": {"filled_shells": {"Bi 6s": {"electrons_per_atom": 1.7, "centre_eV": -8.59, "lower_mark_eV": -10.6, "upper_mark_eV": -1.7}, "Bi 6p": {"electrons_per_atom": 1.3, "centre_eV": -3.88, "lower_mark_eV": -6.1, "upper_mark_eV": -1.6}, "Co 3d": {"electrons_per_atom": 7.2, "centre_eV": -2.76, "lower_mark_eV": -5.2, "upper_mark_eV": -0.5}, "S 3p": {"electrons_per_atom": 1.2, "centre_eV": -7.31, "lower_mark_eV": -8.0, "upper_mark_eV": -4.9}, "O 2p": {"electrons_per_atom": 5.0, "centre_eV": -3.47, "lower_mark_eV": -7.6, "upper_mark_eV": -1.4}}, "shares_within_0.3_eV_of_the_valence_band_top_percent": {"Co 3d": 54, "O 2p": 38, "Bi 6p": 3, "Bi 6s": 3, "the rest": 2}, "shares_within_0.3_eV_of_the_conduction_band_bottom_percent": {"Bi 6p": 60, "Co 3d": 15, "O 2p": 8, "Bi 6s": 1, "the rest": 15}, "shares_of_the_highest_filled_state_percent": {"Co 3d": 49, "O 2p": 41, "Bi 6p": 4, "Bi 6s": 4, "the rest": 2}, "shares_of_the_lowest_empty_state_percent": {"Bi 6p": 66, "Co 3d": 7, "O 2p": 7, "Bi 6s": 1, "the rest": 19}, "other_spins_edge_below_the_valence_band_top_eV": 0.49, "other_spins_edge_above_the_conduction_band_bottom_eV": 0.03, "top_and_bottom_have_opposite_spins": false}, "structure": {"cell": {"a": 15.323, "b": 5.596, "c": 11.209, "beta": 131.03}, "sites": [["Bi", "4c", 0.0212, -0.005, 0.6934], ["Bi", "4c", 0.1541, 0.5, 0.6459], ["Bi", "4c", 0.1601, 0.5781, 0.994], ["Co", "2a", 0, 0.024, 0], ["S", "4c", 0.1496, 0.4608, 0.2885], ["O", "2b", 0, 0.2698, 0.5], ["O", "2b", 0, 0.7503, 0.5], ["O", "4c", 0.0695, 0.4877, 0.3196], ["O", "4c", 0.0911, 0.9278, 0.9465], ["O", "4c", 0.1186, 0.2372, 0.1944], ["O", "4c", 0.1324, 0.6677, 0.1909], ["O", "4c", 0.163, 0.7271, 0.8129], ["O", "4c", 0.1727, 0.2308, 0.8156], ["O", "4c", 0.2294, 0.9447, 0.5661]], "relaxed_in": "r²SCAN+U (U = 2.3 eV on Co)", "starting_structure": "a calculated one from the Materials Project"}, "ground_state": {"method": "r²SCAN+U", "program": "our DFT code", "energy_above_hull_meV_per_atom": 0, "magnetic_order": "ferromagnetic", "kind_of_order_is_decided_in_this_method": false}, "notes_on_the_results": {"notes": ["The remaining notes are on the crystal's structure and ground state.", "The magnetic order is undecided, since the lowest states are too close to rank with confidence.", "The electrons with a U may settle in several states, and this is the lowest that a search found in this cell."]}, "run_times": {"this_property": ["Our DFT code, r²SCAN+U single point with density of states (25 atoms, 5×5×5 k-mesh, 11×11×11 k-mesh for the density of states, spin-polarised): 6.9 min on 16 vCPUs (AMD EPYC)."]}}